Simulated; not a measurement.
{"formula": "AgBiS2", "space_group": "R-3m", "property": "point defect", "of": {"defect": "Ag on Bi's site"}, "method": {"name": "HSE06 supercell at one k-point, with the atoms held where r²SCAN left them after a search in PBEsol, and corrected for its size", "program": "VASP 6.6.1, with our DFT code for the band gap and the permittivities, and pydefect 0.10.1 for the correction"}, "notes": ["Charges from 0 to −4 were calculated, in a supercell of 48 atoms whose images lie 10.5 Å apart. There, at one mean-value k-point, away from Γ, VASP relaxed 18 defect structures with PBEsol, and then, with r²SCAN, the best at each charge that the defect held. A relaxation stops, often at its first step in the second functional, once it is predicted to gain under 4 meV more in the first or 8 meV in the second, and that gain is counted. One that runs out of steps may have up to 50 meV left. The size correction (after Kumagai and Oba) uses a static permittivity of 34 to 116 by axis.", "Each charge's spin was chosen at a k-point that splits degenerate levels, and in PBEsol unless another came close there, so a higher one may be the true one. Only the nearest neighbours are listed, so longer bonds may be left out.", "The remaining notes are on the crystal's structure and ground state.", "A measured crystal that otherwise matches it is reported with a distortion to a lower symmetry, which the calculated one lacks.", "A real form can lie above another if it is made at high pressure or temperature. DFT can also misrank two forms, as r²SCAN puts rutile above anatase, and hcp Co above bcc.", "r²SCAN puts Cu's and Ag's filled d levels too high, so such a compound's gap is typically 0.6 to 1.1 eV too narrow, and can close.", "With spin–orbit coupling a gap in r²SCAN is usually too narrow, so it needn't be nearer the real one than the gap without."], "caution": "Some of these results are doubtful; see the notes after them.", "values": {"host_band_gap_eV": 1.11}, "structure": {"cell": {"a": 4.027, "c": 19.014}, "sites": [["Ag", "3a", 0, 0, 0], ["Bi", "3b", 0, 0, 0.5], ["S", "6c", 0, 0, 0.2524]], "relaxed_in": "r²SCAN", "starting_structure": "a measured one from the Crystallography Open Database"}, "ground_state": {"method": "r²SCAN", "program": "our DFT code", "energy_above_hull_meV_per_atom": 10, "magnetic_order": "none"}, "notes_on_the_results": {"notes": ["VASP then ran HSE06 on four of the defect's structures and on the perfect cell, with the atoms held. Those are the states that were stable in r²SCAN or might become so, with any other spin that lay lowest in PBEsol but that neither of the two could hold, and the hybrid hasn't tested any other charge. The valence-band top is the perfect cell's highest level, moved by r²SCAN's step from its k-point to the true top, and the gap of 1.1 eV is HSE06's by our DFT code. These values leave out spin–orbit coupling, which narrows the ground state's gap by 0.42 eV.", "A carrier is widely spread in the hybrid. In so small a cell its exchange with itself and the size correction then make its level too deep, so that isn't settled. In our tests such acceptors came out 0.15 to 0.35 eV deeper than measured.", "As the Fermi level rises through the gap, the defect's charge seems to go from 0 to −2. (0/−2) isn't settled, and came out 0.04 eV above the valence-band top and 1.06 eV below the conduction-band bottom. It takes more than one electron at once, but there the charge −1 lies 0.04 eV higher by a hydrogen-like estimate, so near that a negative U isn't shown. No positive state was found to be stable in the gap.", "Counting from the valence-band top, the study from r²SCAN's energies, in the same gap, has (0/−1) shallow, under 0.01 eV from the valence-band top by a hydrogen-like model; (−1/−2) shallow, under 0.01 eV from the valence-band top by a hydrogen-like model.", "At a charge of −2, it has 3 S at 2.49 to 2.53 Å and 3 Ag at 2.97 to 3.03 Å, where Bi had 6 S at 2.84 Å (of which 3 S are now 3.94 to 4.02 Å away), and lies 1.5 Å off the site. At a charge of 0, it has 4 S at 2.49 to 2.51 Å, where Bi had 6 S at 2.84 Å (of which 2 S are now 3.19 Å away).", "At a charge of 0 a carrier has a wide orbital, which in so small a cell gains up to 0.12 eV too much by exchange with itself, so it may be bound that much less.", "Where Ag has a partly filled d or f shell, its levels are less sure, since its structures and spins come from semilocal functionals, and a hybrid too can misplace such a shell. No run was made at a positive charge, since the search stops where PBEsol shows no level of the defect's own for more holes, so such a state isn't ruled out.", "The remaining notes are on the crystal's structure and ground state.", "The crystal's relaxation began in space group P-3m1 with 12 atoms in the primitive cell, and ended within 0.03 Å of the higher symmetry of space group R-3m.", "The crystal lies 10 meV per atom above another structure of this formula, one from our own calculations in space group P3_121."], "on_the_method": {"known_error": "This sort of defect wasn't checked systematically, but donors' levels deeper than 0.1 eV were 0.3 eV from measured ones on average, and anion vacancies' 0.5 eV."}}, "run_times": {"this_property": ["Our DFT code, r²SCAN single point (4 atoms, 108 k-points): 5 s on 4 vCPUs (AMD EPYC).", "Our DFT code, HSE06 single point with band energies (4 atoms, 196 k-points, bands at 6 k-points): 70 s on 16 vCPUs (AMD EPYC).", "Our DFT code, HSE06 single point (4 atoms, 196 k-points): 15 s on 16 vCPUs (AMD EPYC).", "Our DFT code, r²SCAN single point with band energies (4 atoms, 196 k-points, bands at 4 k-points): 6 s on 4 vCPUs (AMD EPYC).", "Our DFT code, r²SCAN DFPT Γ-point phonons, permittivity and Born charges with their ground state (4 atoms, 196 k-points, 784-point k-mesh for the density and further k-points of its own for the field's response): 71 s on 4 vCPUs (AMD EPYC).", "Our DFT code, r²SCAN DFPT Γ-point phonons with their ground state (4 atoms, 864 k-points): 16 s on 16 vCPUs (AMD EPYC).", "pydefect, finite-size charge corrections, 19 runs: 2 s each on 4 vCPUs, summing to 38 s.", "Its runs, timed or not, include those on the perfect crystal, and the semilocal search for the defect's structures."]}}